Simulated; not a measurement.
{"formula": "BaSi7P10", "space_group": "P1", "property": "phonon spectrum", "method": {"name": "harmonic phonons by finite displacements in r²SCAN", "program": "The DFT code for the forces and phonopy 4.13 for the dynamical matrices, with our own scripts for the force constants, their interpolation and the sums", "known_error": "In our tests of r²SCAN on insulators without moments, the highest optical frequency at Γ, without any longitudinal shift, was typically 1.3% from the measured one (91 crystals) and the entropy at 298 K 1.2% (62), with nine in ten within about 6 and 4%, but one soft polar mode was 30% too low. Those tests had phonopy's usual interpolation, and not this one, which hasn't been tested against measurement. It's least sure for the softest sound waves, which it can make too stiff or too soft, and so for the displacements, above all in layers, chains or molecules."}, "notes": ["The force constants are from frozen waves at 8 distinct wavevectors, on a superlattice that is at least 12 Å across.", "The LO–TO splitting is from Born charges and ε∞ found by perturbation theory with r²SCAN.", "The optical frequencies at Γ are without the shift of the longitudinal modes.", "The sums over the modes are given whether or not the crystal survives to each temperature, and leave out anharmonicity and thermal expansion.", "An instability between the calculated wavevectors could be missed, as could a weak one to a uniform strain.", "The Debye temperature is that of a Debye spectrum with the same mean frequency, and can lie far from the usual one, which rests on the sound waves.", "Wavevectors q are in the reciprocal axes of the conventional cell."], "structure": {"cell": {"a": 6.218, "b": 8.157, "c": 8.203, "alpha": 106.8, "beta": 98.75, "gamma": 105.32}, "sites": [["Ba", "1a", -0.002, 0.0011, 0.0004], ["Si", "1a", 0.0407, 0.825, 0.4482], ["Si", "1a", 0.2354, 0.586, 0.0878], ["Si", "1a", 0.4145, 0.2986, 0.7394], ["Si", "1a", 0.4861, 0.6427, 0.5236], ["Si", "1a", 0.5692, 0.0114, 0.3634], ["Si", "1a", 0.6651, 0.3833, 0.1722], ["Si", "1a", 0.9463, 0.4645, 0.6196], ["P", "1a", 0.1008, 0.3566, 0.8182], ["P", "1a", 0.2087, 0.7265, 0.6459], ["P", "1a", 0.2784, 0.092, 0.4575], ["P", "1a", 0.3527, 0.4327, 0.2535], ["P", "1a", 0.4493, 0.8453, 0.0837], ["P", "1a", 0.5436, 0.1678, 0.9136], ["P", "1a", 0.6659, 0.554, 0.7262], ["P", "1a", 0.7554, 0.9069, 0.5576], ["P", "1a", 0.8352, 0.255, 0.3486], ["P", "1a", 0.9178, 0.6393, 0.1659]], "relaxed_in": "r²SCAN", "starting_structure": "a calculated one from the Open Quantum Materials Database"}, "values": {"has_imaginary_modes": false, "highest_frequency_cm-1": 538, "optical_frequencies_at_gamma_cm-1": [64, 69, 73, 122, 132, 139, 146, 149, 158, 161, 170, 178, 179, 190, 196, 199, 207, 209, 220, 223, 234, 246, 252, 291, 315, 320, 337, 340, 352, 356, 412, 420, 428, 434, 437, 441, 451, 454, 458, 463, 469, 470, 477, 485, 487, 493, 503, 505, 512, 515, 521], "highest_longitudinal_frequency_at_gamma_cm-1": 535, "frequencies_at_zone_boundary_cm-1": {"q = (0, 0, 1/2)": [47, 57, 68, 68, 80, 102, 116, 117, 135, 141, 150, 152, 159, 161, 172, 180, 185, 191, 196, 200, 209, 215, 226, 237, 249, 252, 289, 295, 326, 341, 344, 356, 375, 405, 423, 428, 434, 437, 441, 448, 457, 461, 464, 468, 473, 476, 482, 490, 496, 504, 510, 515, 523, 532], "q = (0, 1/2, 0)": [52, 55, 71, 73, 84, 102, 121, 124, 130, 133, 143, 147, 156, 160, 164, 172, 185, 191, 197, 204, 213, 219, 234, 242, 247, 254, 282, 295, 335, 349, 353, 358, 359, 408, 416, 423, 427, 441, 447, 452, 457, 462, 465, 470, 470, 477, 479, 490, 495, 504, 507, 517, 519, 538], "q = (0, 1/2, 1/2)": [54, 59, 65, 82, 88, 101, 109, 116, 125, 128, 136, 144, 156, 167, 171, 181, 183, 192, 199, 208, 214, 226, 233, 243, 244, 259, 287, 289, 330, 344, 355, 358, 368, 406, 415, 425, 432, 442, 446, 449, 457, 460, 462, 470, 473, 476, 481, 494, 498, 506, 507, 513, 521, 528], "q = (1/2, 0, 0)": [56, 62, 68, 99, 113, 117, 123, 127, 137, 147, 150, 158, 160, 164, 173, 177, 179, 187, 191, 194, 199, 210, 218, 230, 238, 253, 293, 306, 324, 335, 342, 358, 369, 411, 424, 428, 439, 440, 446, 448, 453, 458, 462, 467, 475, 482, 489, 494, 504, 507, 507, 511, 517, 533], "q = (1/2, 1/2, 0)": [56, 60, 68, 88, 110, 118, 129, 132, 137, 146, 149, 153, 161, 168, 176, 177, 182, 183, 191, 194, 203, 213, 221, 226, 239, 252, 291, 315, 320, 329, 343, 346, 376, 413, 415, 429, 440, 443, 447, 450, 457, 459, 468, 471, 473, 480, 482, 488, 500, 503, 508, 512, 523, 529], "q = (1/2, 1/2, 1/2)": [57, 62, 64, 100, 109, 117, 120, 124, 136, 142, 151, 152, 158, 164, 168, 178, 183, 187, 190, 200, 207, 212, 222, 237, 244, 253, 297, 310, 311, 325, 335, 361, 371, 411, 419, 432, 439, 443, 447, 453, 461, 462, 466, 471, 474, 479, 483, 489, 499, 504, 507, 508, 517, 533], "q = (1/2, 0, 1/2)": [57, 60, 65, 97, 108, 117, 120, 125, 141, 143, 149, 151, 154, 163, 169, 175, 182, 191, 198, 203, 210, 219, 222, 229, 231, 253, 298, 305, 321, 331, 341, 352, 370, 412, 422, 431, 436, 438, 448, 450, 457, 462, 466, 469, 475, 481, 489, 497, 500, 503, 509, 513, 514, 525]}, "dispersion_cm-1": {"(ζ, 0, 0)": {"ζ = 0": [0, 0, 0, 66, 69, 74, 122, 133, 139, 146, 150, 158, 162, 170, 178, 180, 190, 196, 199, 207, 209, 221, 224, 234, 246, 253, 291, 315, 320, 337, 340, 352, 356, 412, 420, 429, 435, 437, 441, 451, 454, 459, 463, 470, 471, 481, 487, 492, 496, 503, 512, 513, 517, 522], "ζ = 1/4*": [47, 52, 62, 76, 81, 100, 126, 134, 141, 146, 151, 155, 160, 168, 172, 177, 181, 185, 194, 199, 209, 212, 224, 235, 241, 253, 294, 315, 325, 335, 344, 350, 358, 414, 423, 427, 434, 441, 446, 451, 455, 458, 463, 469, 476, 479, 485, 493, 500, 505, 507, 513, 517, 529], "ζ = 1/2": [56, 62, 68, 99, 113, 117, 123, 127, 137, 147, 150, 158, 160, 164, 173, 177, 179, 187, 191, 194, 199, 210, 218, 230, 238, 253, 293, 306, 324, 335, 342, 358, 369, 411, 424, 428, 439, 440, 446, 448, 453, 458, 462, 467, 475, 482, 489, 494, 504, 507, 507, 511, 517, 533]}, "(0, ζ, 0)": {"ζ = 0": [0, 0, 0, 64, 69, 78, 122, 132, 139, 146, 149, 158, 161, 170, 178, 179, 190, 196, 199, 207, 209, 220, 224, 234, 246, 253, 291, 315, 320, 337, 340, 352, 356, 412, 420, 429, 434, 437, 443, 452, 455, 459, 463, 470, 471, 479, 485, 487, 494, 504, 506, 514, 517, 535], "ζ = 1/4*": [38, 41, 61, 68, 73, 84, 123, 127, 130, 139, 146, 152, 161, 166, 173, 179, 186, 192, 199, 205, 213, 219, 228, 241, 247, 252, 288, 298, 334, 344, 347, 353, 357, 410, 422, 423, 429, 439, 447, 452, 455, 460, 463, 469, 473, 477, 482, 488, 495, 505, 506, 516, 517, 537], "ζ = 1/2": [52, 55, 71, 73, 84, 102, 121, 124, 130, 133, 143, 147, 156, 160, 164, 172, 185, 191, 197, 204, 213, 219, 234, 242, 247, 254, 282, 295, 335, 349, 353, 358, 359, 408, 416, 423, 427, 441, 447, 452, 457, 462, 465, 470, 470, 477, 479, 490, 495, 504, 507, 517, 519, 538]}, "(0, 0, ζ)": {"ζ = 0": [0, 0, 0, 64, 71, 76, 122, 132, 139, 146, 149, 158, 161, 170, 178, 179, 190, 196, 199, 207, 210, 220, 223, 234, 246, 252, 291, 315, 320, 337, 340, 352, 356, 412, 420, 429, 436, 438, 441, 452, 454, 459, 463, 469, 470, 477, 485, 490, 493, 505, 510, 515, 521, 532], "ζ = 1/4*": [32, 41, 60, 65, 74, 85, 114, 127, 136, 142, 151, 158, 160, 165, 173, 179, 189, 193, 198, 203, 213, 217, 226, 234, 247, 252, 290, 303, 324, 339, 342, 355, 366, 409, 421, 428, 435, 437, 442, 449, 457, 459, 463, 469, 473, 475, 484, 490, 495, 505, 508, 514, 523, 532], "ζ = 1/2": [47, 57, 68, 68, 80, 102, 116, 117, 135, 141, 150, 152, 159, 161, 172, 180, 185, 191, 196, 200, 209, 215, 226, 237, 249, 252, 289, 295, 326, 341, 344, 356, 375, 405, 423, 428, 434, 437, 441, 448, 457, 461, 464, 468, 473, 476, 482, 490, 496, 504, 510, 515, 523, 532]}}, "density_of_states": {"bin_width_cm-1": 40, "percent_of_modes": [0, 6, 6, 11, 13, 9, 3, 4, 7, 2, 8, 16, 13, 2]}, "mean_frequency_cm-1": 302, "mean_frequency_by_element_cm-1": {"Ba": 65, "Si": 350, "P": 292}, "debye_temperature_of_the_mean_frequency_K": 579, "widest_gap_cm-1": 27, "branch_groups": [{"branches": 26, "range_cm-1": [0, 259], "kinetic_energy_percent": {"P": 58, "Si": 31, "Ba": 12}}, {"branches": 7, "range_cm-1": [282, 376], "kinetic_energy_percent": {"P": 88, "Si": 12}}, {"branches": 21, "range_cm-1": [403, 538], "kinetic_energy_percent": {"Si": 58, "P": 42}}], "zero_point_energy_meV_per_atom": 56.1, "vibrational_free_energy_meV_per_atom": {"50 K": 56, "100 K": 54, "200 K": 43, "298 K": 24, "600 K": -72, "1000 K": -257}, "vibrational_entropy_J_per_K_mol_atoms": {"50 K": 1.7, "100 K": 5.9, "200 K": 14.8, "298 K": 22.3, "600 K": 37.9, "1000 K": 50.2}, "isochoric_heat_capacity_J_per_K_mol_atoms": {"50 K": 3.5, "100 K": 9.1, "200 K": 16.8, "298 K": 20.4, "600 K": 23.6, "1000 K": 24.5}, "isochoric_specific_heat_at_298_K_J_per_g_K": 0.571, "mean_on_site_force_constant_N_per_m": {"Ba": 39, "Si": 240, "P": 190}, "rms_displacement_along_one_axis_at_298_K_Å": {"Ba": 0.12, "Si": 0.081, "P": 0.085}, "rms_displacement_along_one_axis_at_0_K_Å": {"Ba": 0.045, "Si": 0.049, "P": 0.05}, "rms_displacement_by_axis_at_298_K_Å": {"Ba": {"a": 0.122, "b": 0.117, "c": 0.124}, "Si": {"a": 0.08, "b": 0.081, "c": 0.082}, "P": {"a": 0.087, "b": 0.084, "c": 0.084}}}, "ground_state": {"method": "r²SCAN", "program": "dft", "energy_above_hull_meV_per_atom": 0, "magnetic_order": "none"}, "notes_on_the_results": {"notes": ["For the interpolation, each force constant, apart from the dipoles' part, which is summed by Ewald's method, is shared among its pair's periodic images, with weights that fall as the seventh power of their distance, and the shares are then adjusted to meet Born and Huang's conditions of rotational invariance and zero stress. That leaves the modes at the superlattice's own wavevectors as they were calculated.", "The zone's boundary is listed only where a wave doubles the cell. The softest mode there has 68% of its kinetic energy on Ba, 21% on P and 11% on Si, and moves the atoms mostly along a. Ba moves furthest.", "The dispersion's lines are in the reciprocal axes of the conventional cell, and run from Γ up to the wave that doubles the primitive cell. A point with * is interpolated, which is least sure for the lowest branches, and can make a real mode imaginary, or an imaginary one real. At ζ = 0 the longitudinal modes have their shift for that direction.", "The remaining notes are on the crystal's structure and ground state.", "At its size, the gap in r²SCAN is typically 20 to 40% too narrow, by our tests, and can be under half the real one."]}, "run_times": {"this_property": ["r²SCAN single point, 487 runs: from 8 s (18 atoms, 96 k-points) to 59 s (36 atoms, 48 k-points) on 16 vCPUs (AMD EPYC), summing to 3.3 h.", "r²SCAN DFPT permittivity and Born charges with their ground state (18 atoms, 80 k-points, further k-points of its own for the field's response): 85 s on 16 vCPUs (AMD EPYC).", "phonopy, phonon spectrum and thermal properties from given force constants (18 atoms): 19 s on 4 vCPUs (Intel Xeon).", "phonopy, phonon spectrum and thermal properties from given force constants (18 atoms): 51 s on 1 vCPU (Intel Xeon).", "phonopy, phonon density of states from given force constants (18 atoms): 16 s on 1 vCPU (Intel Xeon).", "phonopy, phonon dispersion from given force constants (18 atoms): 1 s on 1 vCPU (Intel Xeon).", "Together these used 53 vCPU-hours."]}}